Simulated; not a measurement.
{"formula": "ZrSe2", "space_group": "P-3m1", "property": "point defect", "of": {"defect": "Ta on Zr's site"}, "method": {"name": "HSE06 supercell at one k-point, with the atoms held where r²SCAN+rVV10 left them after a search in PBEsol, and corrected for its size", "program": "VASP 6.6.1, with our DFT code for the band gap and the permittivities, and pydefect 0.10.1 for the correction", "known_error": "Twenty donors' levels were 0.13 eV from measured ones on average, but the eight deeper than 0.1 eV were 0.3 off and the worst 1.2."}, "notes": ["Charges from +1 to −1 were calculated, in a supercell of 54 atoms whose images lie 11.4 Å apart. There, at one mean-value k-point, away from Γ, VASP relaxed seven defect structures with PBEsol, and then, with r²SCAN+rVV10, the best at each charge that the defect held. A relaxation stops, often at its first step in the second functional, once it is predicted to gain under 4 meV more in the first or 8 meV in the second, and that gain is counted. One that runs out of steps may have up to 50 meV left. The size correction (after Kumagai and Oba) uses a static permittivity of 7 to 58 by axis.", "Where Ta has a partly filled d or f shell, its levels are less sure, since its structures and spins are r²SCAN's, and a hybrid too can misplace such a shell.", "Only the nearest neighbours are listed, so longer bonds may be left out."], "caution": "The crystal's structure or ground state is in some doubt; see the notes after the results.", "values": {"host_band_gap_eV": 0.96, "stable_charges": [1, 0], "transition_levels": [{"charges": "+1/0", "above_valence_band_eV": 0.77, "below_conduction_band_eV": 0.2}]}, "structure": {"cell": {"a": 3.788, "c": 6.183}, "sites": [["Zr", "1a", 0, 0, 0], ["Se", "2d", "1/3", "2/3", 0.2537]], "relaxed_in": "r²SCAN+rVV10", "starting_structure": "a calculated one from the Materials Project"}, "ground_state": {"method": "r²SCAN+rVV10", "program": "our DFT code", "energy_above_hull_meV_per_atom": 0, "magnetic_order": "none"}, "notes_on_the_results": {"notes": ["VASP then ran HSE06 on four of the defect's structures and on the perfect cell, with the atoms held. Those are the states that were stable in r²SCAN or might become so, and the hybrid hasn't tested any other charge. The valence-band top is the perfect cell's highest level, moved by r²SCAN's step from its k-point to the true top, and the gap of 1.0 eV is HSE06's by our DFT code.", "As the Fermi level rises through the gap, the defect's charge goes from +1 to 0. (+1/0) lies 0.77 eV above the valence-band top and 0.20 eV below the conduction-band bottom. No negative state was found to be stable in the gap (though the crossing (0/−1) lies only 0.11 eV inside the conduction band).", "Counting from the valence-band top, the study from r²SCAN+rVV10's energies, in the same gap, has (+1/0) at 0.71 eV.", "At a charge of +1, it has 6 Se at 2.60 Å, where Zr had 6 Se at 2.69 Å. At a charge of 0, with one unpaired electron and 52% of the atoms' spin on one Ta, it has 6 Se at 2.59 to 2.62 Å, where Zr had 6 Se at 2.69 Å.", "The remaining notes are on the crystal's structure and ground state.", "At its size, the gap in r²SCAN+rVV10 is typically 20 to 40% too narrow, by our tests, and can be under half the real one."]}, "run_times": {"this_property": ["Our DFT code, r²SCAN single point, 2 runs (3 atoms): 5 s (144 k-points) and 7 s (576 k-points) on 4 vCPUs (Intel Xeon).", "Our DFT code, r²SCAN single point with band energies, 4 runs (3 atoms): from 4 s (320 k-points, bands at 12 k-points) to 9 s (320 k-points, bands at 33 k-points) on 4 vCPUs, summing to 25 s.", "Our DFT code, HSE06 single point with band energies (3 atoms, 240 k-points, bands at 3 k-points): 26 s on 16 vCPUs (AMD EPYC).", "Our DFT code, r²SCAN DFPT Γ-point phonons, permittivity and Born charges with their ground state (3 atoms, 320 k-points, 1,352-point k-mesh for the density and further k-points of its own for the field's response): 45 s on 4 vCPUs (AMD EPYC).", "pydefect, finite-size charge corrections, 14 runs: 2 to 4 s each on 4 vCPUs, summing to 40 s.", "Its runs, timed or not, include those on the perfect crystal, and the semilocal search for the defect's structures."]}}